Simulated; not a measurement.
{"material": "amorphous La₅₅Y₁₇Ba₁₄Si₁₄ oxynitride with 44% N", "family": "amorphous high-κ oxides", "design": {"base": "La", "second": "Si", "second_percent": 14, "third": "Ba", "third_percent": 14, "fourth": "Y", "fourth_percent": 17, "nitrogen": 44}, "nominal_atomic_percent": {"Ba": 6.28, "La": 24.67, "N": 24.26, "O": 30.88, "Si": 6.28, "Y": 7.62}, "method": "One cell of this glass, which learned potentials quenched from the melt and DFT then relaxed. One cell's values scatter about the glass's. Springs kept the hot anions from pairing. So fast a quench leaves more disorder than a real glass has, and the composition may really crystallise or unmix. VASP then calculated the cells in r²SCAN+rVV10 at one k-point, without spin. A cell counts as relaxed if no force is over 0.15 eV/Å. A learned potential proposes how the ions follow a strain or a field, and directions in which it slides are pinned. That can leave one cell's modulus a fifth too high. The moduli are Voigt's averages, an upper bound. Neighbours are counted within 1.32 times the cation's usual distance to its three nearest anions, and their means are over the cations. The mean bond length averages each kind of bond's median. The formation energy is from the elements' crystals and molecules, whose runs had their own cutoff and k-meshes, with no correction. The electrons' responses are plain r²SCAN's. The spectrum is of independent electrons on a finer mesh, with the empty bands raised by HSE06's shift. Tauc's line is fitted where α is 30,000 to 200,000 per cm, and no gap is given where it ends well below the cells' lowest transitions. The index is at 633 nm, from ε∞ in a finite field, with that spectrum's dispersion.", "check_against_measurements": {"summary": "Against measurements on dense films and bulk glasses of oxides and oxynitrides, this method's mean error, and its root-mean-square error in a change, were: density 1% low and 5% (45 cases); Young's modulus 18% low and 21% (29 cases); index 1% high and 3% (34 cases); dielectric constant κ 3% low and 37% (76 cases); Tauc gap 13% low and 23% (31 cases, and 1 with no value). Over amorphous materials of all sorts, they were 1% high and 2% for 50 bond lengths, and 1% high and 13% for 53 coordination numbers. No formation energy or thermal conductivity was compared.", "properties": {"density": {"bar": "met", "least_change_taken_as_resolved": "12%"}, "Young's modulus": {"bar": "missed, with an error in a change of 21% (23% among films), against a bar of 11% and 64% for predicting no change", "least_change_taken_as_resolved": "26%"}, "refractive index": {"bar": "missed, with an error in a change of 4.1% among films, against a bar of 3.5% and 19% for predicting no change", "least_change_taken_as_resolved": "7%"}, "dielectric constant κ": {"bar": "missed, with an error in a change of 37% (45% among films), against a bar of 15% and 90% for predicting no change", "least_change_taken_as_resolved": "57%"}, "Tauc gap": {"bar": "missed, with an error in a change of 23%, against a bar of 9% and 39% for predicting no change", "least_change_taken_as_resolved": "26%"}, "mean bond length": {"bar": "missed, with an error in a change of 2.7% among films, against a bar of 2% and 22% for predicting no change", "least_change_taken_as_resolved": "4%"}, "mean coordination number": {"bar": "missed, with an error in a change of 13% (15% among films), against a bar of 10% and 69% for predicting no change", "least_change_taken_as_resolved": "17%"}}}, "known_limit": "In the comparison with measurements, five of nine films with much La or Zr had a calculated κ of 1.6 to 1.8 times the measured one, though two of LaLuO₃ had a third too little. So a rise in κ that comes from adding either may not be real.", "atoms_in_the_cell": {"Ba": 6, "La": 24, "N": 23, "O": 30, "Si": 6, "Y": 7}, "density_g_per_cm3": 5.709, "youngs_modulus_gpa": 73.922, "mean_coordination": 5.674, "mean_bond_length_angstrom": 2.439, "formation_energy_ev_per_atom": -2.546, "static_dielectric_constant": 26.232, "refractive_index": 2.3, "tauc_gap_ev": 3.065, "bulk_modulus_gpa": 70.854, "shear_modulus_gpa": 27.872, "electronic_dielectric_constant": 4.959, "hse06_gap_between_levels_at_gamma_ev": 3.066, "failures": [], "structure_from_the_learned_potential": {"cubic_cell_side_angstrom": 11.904, "positions_angstrom": {"Ba": [[9.21, 6.936, 9.045], [2.031, 10.232, 1.928], [8.077, 2.889, 7.336], [1.997, 6.701, 8.771], [8.227, 4.077, 2.822], [3.034, 2.678, 7.689]], "La": [[5.616, 7.155, 3.027], [2.596, 6.704, 0.993], [5.215, 5.442, 9.948], [8.292, 6.528, 5.576], [7.781, 10.677, 5.443], [2.177, 7.662, 4.533], [11.588, 5.472, 6.235], [10.641, 2.016, 4.681], [11.262, 9.418, 5.805], [5.802, 1.024, 10.658], [7.959, 10.098, 11.376], [9.83, 1.901, 11.722], [4.965, 4.014, 1.284], [5.454, 1.482, 5.155], [9.451, 11.466, 8.462], [0.514, 11.246, 10.359], [5.97, 8.592, 8.025], [4.079, 9.774, 10.775], [11.401, 8.406, 0.246], [4.518, 9.887, 4.542], [11.442, 5.661, 2.891], [7.612, 0.575, 2.378], [2.256, 3.433, 11.184], [2.668, 10.436, 7.472]], "N": [[1.656, 0.779, 6.235], [11.846, 0.582, 0.409], [0.593, 0.27, 3.534], [1.658, 9.377, 11.283], [5.721, 6.145, 0.677], [4.156, 11.658, 9.082], [0.158, 10.855, 7.841], [6.284, 8.181, 10.508], [2.018, 10.136, 5.012], [9.755, 1.54, 2.43], [0.832, 4.545, 0.954], [5.984, 2.255, 2.498], [6.964, 11.143, 8.901], [9.829, 4.249, 0.576], [0.727, 7.702, 2.141], [5.291, 10.859, 6.55], [6.843, 6.406, 7.494], [4.37, 7.537, 5.363], [4.778, 11.566, 0.294], [10.739, 1.336, 6.986], [9.494, 6.66, 1.861], [3.055, 5.458, 10.921], [10.863, 6.246, 11.222]], "O": [[9.127, 9.535, 6.955], [8.118, 6.423, 11.376], [3.735, 8.475, 2.537], [3.315, 0.381, 4.06], [9.609, 10.494, 4.007], [0.462, 3.267, 3.725], [9.692, 9.831, 1.206], [9.796, 4.432, 4.782], [6.629, 5.474, 4.433], [3.758, 8.647, 8.629], [7.294, 8.519, 4.349], [7.202, 8.405, 1.208], [0.907, 4.325, 7.746], [10.26, 7.506, 4.668], [4.135, 3.503, 5.396], [11.742, 3.541, 10.634], [4.87, 3.206, 10.917], [1.382, 5.548, 4.63], [7.885, 0.465, 11.903], [7.796, 1.242, 5.164], [4.024, 5.148, 8.073], [3.675, 5.412, 2.722], [5.753, 1.481, 7.615], [9.339, 1.881, 9.418], [2.929, 2.539, 1.726], [0.878, 1.405, 8.799], [9.892, 4.817, 7.81], [5.944, 11.453, 3.617], [0.615, 7.624, 6.623], [10.092, 10.168, 10.293]], "Si": [[6.738, 7.329, 0.02], [9.441, 5.926, 0.363], [1.797, 11.862, 4.728], [11.409, 4.676, 11.783], [0.357, 0.601, 7.362], [5.561, 11.732, 8.029]], "Y": [[0.736, 2.075, 1.943], [8.988, 8.544, 2.873], [11.183, 3.07, 8.578], [4.341, 0.796, 2.111], [10.768, 11.47, 2.283], [2.601, 3.93, 3.902], [5.052, 5.59, 6.187]]}}, "structure_relaxed_by_dft": {"cubic_cell_side_angstrom": 11.87, "positions_angstrom": {"Ba": [[9.119, 6.943, 9.044], [2.047, 10.228, 1.868], [8.039, 3.047, 7.291], [1.971, 6.673, 8.74], [8.178, 3.992, 2.868], [3.06, 2.638, 7.706]], "La": [[5.633, 7.148, 2.983], [2.57, 6.712, 0.984], [5.195, 5.453, 9.882], [8.276, 6.475, 5.546], [7.783, 10.633, 5.396], [2.216, 7.636, 4.524], [11.564, 5.436, 6.219], [10.55, 1.985, 4.69], [11.248, 9.374, 5.793], [5.789, 1.048, 10.636], [7.945, 10.07, 11.269], [9.809, 1.861, 11.666], [4.909, 4.032, 1.269], [5.461, 1.458, 5.18], [9.44, 11.485, 8.395], [0.599, 11.269, 10.298], [5.958, 8.52, 7.925], [4.123, 9.722, 10.721], [11.41, 8.453, 0.142], [4.495, 9.881, 4.513], [11.402, 5.705, 2.868], [7.603, 0.555, 2.354], [2.233, 3.44, 11.125], [2.65, 10.335, 7.452]], "N": [[1.657, 0.812, 6.208], [11.86, 0.559, 0.381], [0.639, 0.296, 3.498], [1.713, 9.317, 11.209], [5.648, 6.178, 0.675], [4.108, 11.602, 9.011], [0.145, 10.844, 7.809], [6.323, 8.113, 10.419], [2.003, 10.111, 5.005], [9.77, 1.498, 2.383], [0.828, 4.517, 0.97], [5.991, 2.258, 2.373], [6.917, 11.074, 8.954], [9.784, 4.188, 0.583], [0.65, 7.749, 2.102], [5.334, 10.819, 6.522], [6.835, 6.281, 7.473], [4.381, 7.569, 5.432], [4.701, 11.567, 0.282], [10.715, 1.362, 6.973], [9.262, 6.477, 2.009], [3.031, 5.464, 10.904], [10.806, 6.248, 11.319]], "O": [[9.087, 9.48, 6.927], [8.086, 6.372, 11.382], [3.728, 8.447, 2.533], [3.347, 0.376, 4.094], [9.647, 10.444, 4.011], [0.371, 3.32, 3.737], [9.678, 9.794, 1.18], [9.65, 4.348, 4.948], [6.588, 5.454, 4.403], [3.781, 8.569, 8.598], [7.303, 8.524, 4.299], [7.187, 8.403, 1.173], [0.927, 4.295, 7.739], [10.295, 7.418, 4.659], [4.132, 3.462, 5.383], [11.692, 3.552, 10.61], [4.834, 3.212, 10.845], [1.406, 5.547, 4.635], [7.856, 0.455, 11.857], [7.827, 1.277, 5.111], [3.999, 5.126, 8.028], [3.646, 5.418, 2.768], [5.778, 1.454, 7.614], [9.277, 1.923, 9.378], [2.887, 2.548, 1.806], [0.879, 1.414, 8.779], [9.904, 4.862, 7.868], [5.942, 11.438, 3.612], [0.634, 7.604, 6.623], [10.073, 10.199, 10.223]], "Si": [[6.714, 7.304, 0.004], [9.366, 5.868, 0.45], [1.804, 11.839, 4.719], [11.355, 4.659, 11.785], [0.365, 0.616, 7.326], [5.557, 11.667, 8.022]], "Y": [[0.663, 2.115, 1.945], [8.992, 8.497, 2.833], [11.143, 3.081, 8.565], [4.32, 0.819, 2.115], [10.785, 11.417, 2.263], [2.569, 3.887, 3.903], [5.023, 5.552, 6.135]]}}, "run_times": ["melt and quench on the learned potential PET-MAD-S 1.6 (with VASP's single points, to correct its pressure), 6 runs (96 to 103 atoms): 5,694 to 10,127 s each on 4 vCPUs (AMD EPYC, Intel Xeon).", "r²SCAN+rVV10 relaxation in VASP, 6 runs (96 to 103 atoms): 835 to 2,239 s each on 16 vCPUs (AMD EPYC, Intel Xeon).", "r²SCAN response to a field in VASP, 4 runs (96 to 100 atoms): 2,710 to 8,497 s each on 16 vCPUs (AMD EPYC, Intel Xeon).", "r²SCAN+rVV10 force constants in VASP, 4 runs (96 to 100 atoms): 939 to 2,131 s each on 16 vCPUs (AMD EPYC, Intel Xeon).", "r²SCAN+rVV10 elastic constants in VASP, 6 runs (96 to 103 atoms): 1,386 to 2,981 s each on 16 vCPUs (AMD EPYC, Intel Xeon).", "HSE06 levels in VASP, 4 runs (96 to 100 atoms): 448 to 602 s each on 16 vCPUs (AMD EPYC, Intel Xeon).", "r²SCAN optical spectrum in VASP, 4 runs (96 to 100 atoms): 1,304 to 3,119 s each on 16 vCPUs (AMD EPYC, Intel Xeon)."]}